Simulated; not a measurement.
{"formula": "BiIn2Se4", "space_group": "Imma", "property": "phonon spectrum", "method": {"name": "harmonic phonons by finite displacements in r²SCAN+rVV10", "program": "The DFT code for the forces and phonopy 4.13 for the dynamical matrices, with our own scripts for the force constants, their interpolation and the sums", "known_error": "In our tests on crystals that r²SCAN makes metals without moments, the entropy at 298 K was typically 2% from the measured one and at worst 13% too low (13 crystals), the highest optical frequency at Γ, without any longitudinal shift, typically 4% and at worst 14% (14), and the zone's boundary wasn't tested. Those tests had phonopy's usual interpolation, and not this one, which hasn't been tested against measurement. It's least sure for the softest sound waves, which it can make too stiff or too soft, and so for the displacements, above all in layers, chains or molecules."}, "notes": ["The force constants are from frozen waves at 5 distinct wavevectors, on a superlattice that is at least 16 Å across. The softest waves were calculated again with more k-points. One further wave was calculated apart, and the interpolation doesn't use it.", "The electrons are smeared by 0.15 eV, which weakens any anomaly that comes from the Fermi surface.", "The sums over the modes are given whether or not the crystal survives to each temperature, and leave out anharmonicity, thermal expansion and the electrons' part.", "The k-points can move a metal's low modes far: in our tests a denser mesh raised one by half in one metal, and made a large imaginary one real in another.", "An instability that the Fermi surface causes between the calculated wavevectors could be missed, as could a weak one to a uniform strain.", "The Debye temperature is that of a Debye spectrum with the same mean frequency, and can lie far from the usual one, which rests on the sound waves.", "Wavevectors q are in the reciprocal axes of the conventional cell.", "The vibrations are calculated without spin–orbit coupling, which can shift them with such heavy atoms."], "caution": "Some of these results are doubtful; see the notes after them.", "values": {"has_imaginary_modes": null, "highest_frequency_cm-1": 193, "optical_frequencies_at_gamma_cm-1": [31, 32, 35, 38, 42, 43, 50, 50, 72, 76, 79, 93, 96, 99, 101, 108, 109, 113, 115, 120, 120, 125, 128, 128, 129, 132, 135, 138, 142, 143, 149, 156, 162, 175, 175, 177, 178, 185, 187], "frequencies_at_zone_boundary_cm-1": {"q = (0, 0, 1)": [1, 23, 31, 35, 41, 47, 48, 48, 50, 52, 67, 73, 82, 82, 86, 86, 92, 96, 99, 102, 104, 111, 118, 119, 120, 123, 124, 125, 133, 137, 140, 140, 142, 146, 146, 153, 160, 165, 172, 177, 180, 193], "q = (0, 1/2, 1/2)": [21, 24, 28, 31, 33, 42, 45, 46, 47, 48, 53, 69, 80, 84, 88, 90, 92, 100, 103, 104, 108, 112, 112, 113, 124, 126, 128, 132, 132, 135, 137, 138, 139, 145, 146, 152, 170, 171, 174, 175, 179, 188], "q = (1/2, 0, 1/2)": [22, 24, 32, 33, 33, 43, 44, 45, 47, 50, 60, 75, 84, 86, 88, 89, 97, 102, 105, 106, 108, 113, 119, 119, 124, 125, 125, 132, 134, 134, 135, 137, 138, 144, 153, 157, 165, 172, 175, 176, 182, 186], "q = (1/2, 1/2, 0)": [25, 25, 29, 29, 45, 45, 48, 48, 50, 50, 71, 71, 80, 80, 89, 89, 99, 99, 102, 102, 109, 109, 111, 111, 117, 117, 123, 123, 128, 128, 138, 138, 141, 141, 151, 151, 172, 172, 174, 174, 182, 182]}, "dispersion_cm-1": {"(ζ, 0, 0)": {"ζ = 0": [0, 0, 0, 31, 32, 35, 38, 42, 43, 50, 50, 72, 76, 79, 93, 96, 99, 101, 108, 109, 113, 115, 120, 120, 125, 127, 128, 129, 132, 135, 138, 142, 143, 149, 156, 162, 175, 175, 177, 178, 185, 187], "ζ = 1/2*": [21, 25, 30, 31, 37, 42, 43, 48, 48, 52, 65, 70, 79, 88, 92, 93, 97, 99, 101, 107, 117, 117, 118, 120, 121, 123, 126, 127, 131, 132, 133, 137, 138, 145, 154, 154, 166, 173, 175, 176, 180, 185], "ζ = 1": [1, 23, 31, 35, 41, 47, 48, 48, 50, 52, 67, 73, 82, 82, 86, 86, 92, 96, 99, 102, 104, 111, 118, 119, 120, 123, 124, 125, 133, 137, 140, 140, 142, 146, 146, 153, 160, 165, 172, 177, 180, 193]}, "(0, ζ, 0)": {"ζ = 0": [0, 0, 0, 31, 32, 35, 38, 42, 43, 50, 50, 72, 76, 79, 93, 96, 99, 101, 108, 109, 113, 115, 120, 120, 125, 127, 128, 129, 132, 135, 138, 142, 143, 149, 156, 162, 175, 175, 177, 178, 185, 187], "ζ = 1/2*": [21, 28, 28, 32, 36, 38, 44, 46, 47, 54, 56, 63, 83, 84, 87, 92, 95, 103, 103, 104, 110, 112, 113, 113, 118, 125, 125, 132, 132, 137, 137, 139, 141, 142, 146, 149, 171, 171, 174, 175, 176, 189], "ζ = 1": [1, 23, 31, 35, 41, 47, 48, 48, 50, 52, 67, 73, 82, 82, 86, 86, 92, 96, 99, 102, 104, 111, 118, 119, 120, 123, 124, 125, 133, 137, 140, 140, 142, 146, 146, 153, 160, 165, 172, 177, 180, 193]}, "(0, 0, ζ)": {"ζ = 0": [0, 0, 0, 31, 32, 35, 38, 42, 43, 50, 50, 72, 76, 79, 93, 96, 99, 101, 108, 109, 113, 115, 120, 120, 125, 127, 128, 129, 132, 135, 138, 142, 143, 149, 156, 162, 175, 175, 177, 178, 185, 187], "ζ = 1/2*": [11, 21, 26, 35, 36, 41, 41, 45, 47, 49, 50, 76, 76, 78, 89, 96, 99, 100, 100, 110, 110, 115, 118, 124, 124, 125, 126, 132, 133, 134, 138, 138, 142, 146, 149, 155, 168, 170, 173, 177, 182, 191], "ζ = 1": [1, 23, 31, 35, 41, 47, 48, 48, 50, 52, 67, 73, 82, 82, 86, 86, 92, 96, 99, 102, 104, 111, 118, 119, 120, 123, 124, 125, 133, 137, 140, 140, 142, 146, 146, 153, 160, 165, 172, 177, 180, 193]}}, "density_of_states": {"bin_width_cm-1": 10, "percent_of_modes": [0, 1, 5, 7, 9, 3, 2, 2, 6, 6, 8, 8, 9, 10, 6, 3, 2, 9, 3, 0]}, "mean_frequency_cm-1": 105, "mean_frequency_by_element_cm-1": {"Bi": 70, "In": 98, "Se": 117}, "debye_temperature_of_the_mean_frequency_K": 200, "widest_gap_cm-1": 0, "zero_point_energy_meV_per_atom": 19.4, "vibrational_free_energy_meV_per_atom": {"50 K": 18, "100 K": 10, "200 K": -21, "298 K": -63, "600 K": -237, "1000 K": -527}, "vibrational_entropy_J_per_K_mol_atoms": {"50 K": 9.3, "100 K": 21.0, "200 K": 36.4, "298 K": 46.0, "600 K": 63.2, "1000 K": 75.9}, "isochoric_heat_capacity_J_per_K_mol_atoms": {"50 K": 12.9, "100 K": 20.3, "200 K": 23.6, "298 K": 24.3, "600 K": 24.8, "1000 K": 24.9}, "isochoric_specific_heat_at_298_K_J_per_g_K": 0.226, "mean_on_site_force_constant_N_per_m": {"Bi": 81, "In": 81, "Se": 72}, "rms_displacement_along_one_axis_at_298_K_Å": null, "rms_displacement_along_one_axis_at_0_K_Å": null, "rms_displacement_by_axis_at_298_K_Å": null}, "structure": {"cell": {"a": 8.259, "b": 8.392, "c": 11.779}, "sites": [["Bi", "4a", 0, 0, 0], ["In", "4c", 0.25, 0.25, 0.25], ["In", "4e", 0, 0.25, 0.6334], ["Se", "8h", 0, 0.0226, 0.2491], ["Se", "8i", 0.2488, 0.25, 0.0105]], "relaxed_in": "r²SCAN+rVV10", "starting_structure": "a calculated one from the Alexandria database"}, "ground_state": {"method": "r²SCAN+rVV10", "program": "dft", "energy_above_hull_meV_per_atom": 87, "magnetic_order": "none"}, "notes_on_the_results": {"notes": ["For the interpolation, each force constant is shared among its pair's periodic images, with weights that fall as the seventh power of their distance, and the shares are then adjusted to meet Born and Huang's conditions of rotational invariance and zero stress. That leaves the modes at the superlattice's own wavevectors as they were calculated.", "Calculated apart, the lowest mode is 14 cm⁻¹ at q = (0, 0, 2/3), where the interpolation gives 7.", "The mode of 1 cm⁻¹ at the zone-boundary point q = (0, 0, 1) is within the calculation's noise of zero, and so might be imaginary.", "The zone's boundary is listed only where a wave doubles the cell. The softest mode there has 57% of its kinetic energy on In and 43% on Se. In moves furthest.", "The spectrum has no gap wider than 6 cm⁻¹.", "A mode at Γ or on the zone's boundary is too soft, beside the calculation's noise, to be sure of its frequency or that it's real, so the displacements are unsettled and may be far off, and the sums at 50 to 200 K are less sure than the rest.", "The dispersion's lines are in the reciprocal axes of the conventional cell, and run from Γ up to the wave that doubles the primitive cell. A point with * is interpolated, which is least sure for the lowest branches, and can make a real mode imaginary, or an imaginary one real.", "The remaining notes are on the crystal's structure and ground state.", "The crystal lies 87 meV per atom above another structure of this formula, one built by analogy with a form of BiGa₂Se₄, in space group P4/nnc."]}, "run_times": {"this_property": ["r²SCAN+rVV10 single point, 104 runs: from 12 s (14 atoms, 144 k-points) to 4.8 min (28 atoms, 192 k-points) on 16 vCPUs, summing to 3.2 h.", "phonopy, phonon spectrum and thermal properties from given force constants (14 atoms): 2 s on 4 vCPUs (AMD EPYC).", "phonopy, phonon spectrum and thermal properties from given force constants (14 atoms): 3 s on 1 vCPU (Intel Xeon).", "phonopy, phonon density of states from given force constants (14 atoms): 1 s on 1 vCPU (Intel Xeon).", "phonopy, phonon dispersion from given force constants (14 atoms): 1 s on 1 vCPU (Intel Xeon).", "Together these used 51 vCPU-hours."]}}